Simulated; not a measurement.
{"formula": "KHo(SO4)2·H2O", "space_group": "P2_1/c", "property": "Bader charges", "method": {"name": "r²SCAN, with Bader's analysis of the density", "program": "our DFT code", "known_error": "In our tests on ten compounds of lanthanides with 4f in the core, our DFT code's charge on the lanthanide was 0.03 to 0.08 e higher than VASP's, and no other element's differed by more."}, "notes": ["Sites are numbered by element in the order of the structure's list, and are given only where an element's atoms differ by 0.05 e or more.", "A Bader charge is not an oxidation state: in a salt it's usually smaller, and in an alloy it also counts how the atoms share the space.", "Our own script averages the atoms' charges, and gives any maximum of the density on a bond between two like atoms of a non-metal or metalloid to those atoms.", "The remaining notes are on the crystal's structure and ground state.", "Ho is calculated as trivalent, with its 4f electrons held in the core, so their moment and levels are left out. Its PAW file is pslibrary's, regenerated with an added f projector that was set by agreement with VASP.", "The gap in r²SCAN is usually too narrow, but the 4f levels that are left out, above all Pr's and Tb's, can really lie inside a wide gap, and make the real one narrower still."], "values": {"mean_charges_e": {"K": 0.91, "Ho": 2.35, "H": 0.64, "S": 4.1, "O": -1.41}, "charges_of_unlike_sites_e": {"O1": -1.43, "O2": -1.44, "O3": -1.44, "O4": -1.43, "O5": -1.25, "O6": -1.44, "O7": -1.44, "O8": -1.43, "O9": -1.44}, "mean_basin_volumes_Å3": {"K": 20.3, "Ho": 12.6, "H": 2.0, "S": 3.4, "O": 15.4}}, "structure": {"cell": {"a": 10.064, "b": 8.189, "c": 10.259, "beta": 119.15}, "sites": [["K", "4e", 0.2074, 0.1659, 0.1849], ["Ho", "4e", 0.2543, 0.641, 0.0399], ["H", "4e", 0.3202, 0.5172, 0.4777], ["H", "4e", 0.44, 0.5581, 0.6387], ["S", "4e", 0.0534, 0.6348, 0.1828], ["S", "4e", 0.4935, 0.2062, 0.5961], ["O", "4e", 0.0627, 0.7407, 0.5813], ["O", "4e", 0.084, 0.7093, 0.3251], ["O", "4e", 0.1014, 0.0638, 0.3861], ["O", "4e", 0.167, 0.5089, 0.202], ["O", "4e", 0.3355, 0.5821, 0.5634], ["O", "4e", 0.3764, 0.6178, 0.9024], ["O", "4e", 0.4002, 0.091, 0.629], ["O", "4e", 0.4022, 0.2102, 0.9546], ["O", "4e", 0.4441, 0.6745, 0.279]], "relaxed_in": "r²SCAN", "starting_structure": "a measured one from the Crystallography Open Database"}, "ground_state": {"method": "r²SCAN", "program": "our DFT code", "energy_above_hull_meV_per_atom": 0, "magnetic_order_without_4f_moments": "none"}, "run_times": {"this_property": ["Our DFT code, r²SCAN single point with Bader charges (60 atoms, 60 k-points): 59 s on 16 vCPUs (AMD EPYC)."]}}